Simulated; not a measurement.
{"formula": "Ru4Al13", "space_group": "C2/m", "property": "electric field gradients and quadrupole couplings", "method": {"name": "r²SCAN", "program": "dft", "known_error": "In our tests on 74 crystals, 83 quadrupole couplings of various elements lay typically 10% from the measured ones, and within 25% four times in five, though small ones can be far off."}, "notes": ["The gradients are for atoms at rest. Vzz is the tensor's principal value of largest size. A coupling is the size of eQVzz/h, for the isotope's tabulated quadrupole moment Q (Stone, IAEA, INDC(NDS)-0833, 2021). A site's number counts its element's sites in the structure's order.", "The remaining notes are on the crystal's structure and ground state.", "A crystal with this formula and space group has been made, but this one began from another, predicted structure, and needn't have the same arrangement of atoms."], "caution": "Some of these results are doubtful; see the notes after them.", "values": {"sites": {"Ru1": {"Vzz_1e21_V_per_m2": 2.01, "asymmetry": 0.52, "isotope": "101Ru", "quadrupole_coupling_size_MHz": 22.3, "highest_NQR_line_MHz": 6.39}, "Ru2": {"Vzz_1e21_V_per_m2": 2.93, "asymmetry": 0.34, "isotope": "101Ru", "quadrupole_coupling_size_MHz": 32.6, "highest_NQR_line_MHz": 9.57}, "Al1": {"Vzz_1e21_V_per_m2": 3.68, "asymmetry": 0.53, "Vzz_axis": "at 53° to its shortest bond (to Al)", "isotope": "27Al", "quadrupole_coupling_size_MHz": 13.0, "highest_NQR_line_MHz": 3.73}, "Al2": {"Vzz_1e21_V_per_m2": 5.83, "asymmetry": 0.29, "Vzz_axis": "at 88° to its shortest bond (to Ru)", "isotope": "27Al", "quadrupole_coupling_size_MHz": 20.7, "highest_NQR_line_MHz": 6.11}, "Al3": {"Vzz_1e21_V_per_m2": 1.97, "asymmetry": 0.93, "Vzz_axis": "at 89° to its shortest bond (to Ru)", "isotope": "27Al", "quadrupole_coupling_size_MHz": 6.98, "highest_NQR_line_MHz": 1.87}, "Al4": {"Vzz_1e21_V_per_m2": 3.32, "asymmetry": 0.72, "Vzz_axis": "at 89° to its shortest bond (to Ru)", "isotope": "27Al", "quadrupole_coupling_size_MHz": 11.8, "highest_NQR_line_MHz": 3.26}, "Al5": {"Vzz_1e21_V_per_m2": 3.22, "asymmetry": 0.19, "Vzz_axis": "along a", "isotope": "27Al", "quadrupole_coupling_size_MHz": 11.4, "highest_NQR_line_MHz": 3.4}, "Al6": {"Vzz_1e21_V_per_m2": -3.53, "asymmetry": 0.68, "Vzz_axis": "towards a neighbouring Ru", "isotope": "27Al", "quadrupole_coupling_size_MHz": 12.5, "highest_NQR_line_MHz": 3.49}, "Al7": {"Vzz_1e21_V_per_m2": -1.13, "asymmetry": 0.03, "Vzz_axis": "towards a neighbouring Ru", "isotope": "27Al", "quadrupole_coupling_size_MHz": 4.02, "highest_NQR_line_MHz": 1.21}}}, "structure": {"cell": {"a": 17.539, "b": 4.177, "c": 7.837, "beta": 116.2}, "sites": [["Ru", "4i", 0.205, 0, 0.7082], ["Ru", "4i", 0.4896, 0, 0.192], ["Al", "2a", 0, 0, 0], ["Al", "4i", 0.0868, 0, 0.7947], ["Al", "4i", 0.0895, 0, 0.3657], ["Al", "4i", 0.2424, 0, 0.3827], ["Al", "4i", 0.2966, 0, 0.0812], ["Al", "4i", 0.3701, 0, 0.839], ["Al", "4i", 0.4149, 0, 0.4334]], "relaxed_in": "r²SCAN", "starting_structure": "a guess, made by putting other elements into another crystal's structure, and relaxing or resizing it with learned potentials"}, "ground_state": {"method": "r²SCAN", "program": "dft", "energy_above_hull_meV_per_atom": 0, "magnetic_order": "none"}, "notes_on_the_results": {"notes": ["By Löwdin's projections, Al1's p orbital along the axis of Vzz holds 0.60 electrons, and the two across it 0.77 each on average; Al2's p orbital along the axis of Vzz holds 0.51 electrons, and the two across it 0.77 each on average; Al6's p orbital along the axis of Vzz holds 0.81 electrons, and the two across it 0.63 each on average. These counts move charge from anions to cations, so they compare only between sites with like neighbours, and to about 0.03 electron. In our tests such counts followed large changes of a gradient, but not always those of about 10%.", "At Ru1 and Ru2, a coarser mesh of k-points may change the gradient by up to a quarter, or by 0.04 × 10²¹ V/m² where it is small.", "Where the asymmetry is near 1, Vzz's sign and axis say little."]}, "run_times": {"this_property": ["r²SCAN single point with electric field gradients, 2 runs (17 atoms): 11 s (384 k-points) and 18 s (768 k-points) on 16 vCPUs (AMD EPYC).", "r²SCAN single point (17 atoms, 384 k-points): 14 s on 16 vCPUs (AMD EPYC).", "Together these used 11 vCPU-minutes."]}}